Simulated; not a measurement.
{"formula": "Hg4TeS3", "space_group": "Pmn2_1", "property": "plasma frequency and Fermi velocity", "method": {"name": "r²SCAN+rVV10", "program": "The DFT code and BoltzTraP2 26.3.1", "known_error": "In our tests on 28 metals, its plasma frequencies missed the measured ones by 13% in the median and were mostly too high, most of all in the magnets Fe and FeSn, at 1.7 and 2.6 times the measured."}, "caution": "Some of these results are doubtful; see the notes after them.", "values": {"plasma_frequency_eV": null, "rms_fermi_velocity_1e5_m_per_s": null, "resistivity_times_mean_free_path_1e-16_ohm_m2": null}, "structure": {"cell": {"a": 8.534, "b": 7.395, "c": 7.014}, "sites": [["Hg", "2a", 0, 0.1493, 0], ["Hg", "2a", 0, 0.8071, 0.4663], ["Hg", "4b", 0.2368, 0.656, 0.9555], ["Te", "2a", 0, 0.1641, 0.5985], ["S", "2a", 0, 0.8191, 0.0993], ["S", "4b", 0.2459, 0.3345, 0.0929]], "relaxed_in": "r²SCAN+rVV10", "starting_structure": "a calculated one from the Alexandria database"}, "ground_state": {"method": "r²SCAN+rVV10", "program": "dft", "energy_above_hull_meV_per_atom": 46, "magnetic_order": "none"}, "notes_on_the_results": {"notes": ["BoltzTraP2 interpolated the bands from 10602 irreducible k-points. The sums over the Fermi surface are at 300 K, without spin–orbit coupling. The plasma frequency is Drude's, unscreened. All electrons are taken to have one mean free path λ, which isn't calculated. Correlations that make electrons heavier are left out. The figures below failed a check, so they are only a guide, and aren't given as values.", "The plasma frequency is 0.22 eV along a, 0.20 along b and 0.17 along c, with a root mean square of 0.20. The root-mean-square velocity is 4.10 × 10⁵ m/s.", "The resistivity times λ is 4900 × 10⁻¹⁶ Ω m² along a, 7300 along b and 9800 along c, with a harmonic mean of 6800. A product of over 999 isn't given as a value, since it is only rough, and the k-mesh's noise can make it far too low.", "With under 0.02 states per eV and atom at the Fermi level the sums are unsure, since the k-meshes may miss or misjudge such small pockets of carriers. The valence and conduction bands overlap by next to nothing, if at all, so the number of carriers depends strongly on the temperature.", "A plasma frequency under 0.2 eV may be mostly the k-mesh's noise.", "The remaining notes are on the crystal's structure and ground state.", "The ground state's bands, in r²SCAN+rVV10, touch or overlap only slightly, and that functional can close a real gap."]}, "run_times": {"this_property": ["r²SCAN+rVV10 single point with band energies, 21 runs (16 atoms, 120 k-points): from 21 s (bands at 39 k-points) to 4.4 min (bands at 1,512 k-points) on 16 vCPUs (AMD EPYC), summing to 48 min.", "BoltzTraP2, band interpolation and Boltzmann transport, 5 runs (16 atoms, 4 bands): from 2 s (39 irreducible k-points) to 11 s (1,512 irreducible k-points) on 4 vCPUs (AMD EPYC), summing to 21 s.", "BoltzTraP2, band interpolation and Boltzmann transport, 2 runs (16 atoms, 4 bands): 70 s (4,004 irreducible k-points) and 5.4 min (10,602 irreducible k-points) on 32 vCPUs (AMD EPYC).", "Together these used 16 vCPU-hours."]}}